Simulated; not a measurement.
{"formula": "NbO(PO4)", "space_group": "Cc", "property": "band gap", "method": {"name": "HSE06, without phonons or spin–orbit coupling, but for the values that name the coupling", "program": "dft"}, "notes": ["Coordinates of k are in the reciprocal axes of the conventional cell."], "structure": {"cell": {"a": 7.483, "b": 7.35, "c": 7.514, "beta": 119.33}, "sites": [["Nb", "4a", 0, 0.2383, 0], ["P", "4a", 0.2231, 0.3731, 0.7243], ["O", "4a", 0.0584, 0.4967, 0.5609], ["O", "4a", 0.1264, 0.2518, 0.8186], ["O", "4a", 0.225, 0.1735, 0.2256], ["O", "4a", 0.3172, 0.2543, 0.6253], ["O", "4a", 0.3917, 0.4908, 0.8924]], "relaxed_in": "r²SCAN", "starting_structure": "a calculated one from the Open Quantum Materials Database"}, "values": {"band_gap_eV": 4.82, "gap_type": "indirect", "valence_top_at": "zone-boundary point k = (0.5, 0.5, −0.5)", "conduction_bottom_at": "Γ", "least_direct_gap_eV": 4.96, "least_direct_gap_at": "zone-boundary point k = (0.5, 0.5, −0.5)", "band_gap_with_spin_orbit_eV": 4.82}, "ground_state": {"method": "r²SCAN", "program": "dft", "energy_above_hull_meV_per_atom": 11, "band_gap_eV": 3.67, "magnetic_order": "none"}, "notes_on_the_results": {"notes": ["Spin–orbit coupling doesn't change the gap in r²SCAN on this structure, and so is taken not to change HSE06's.", "The remaining notes are on the crystal's structure and ground state.", "The crystal lies 11 meV per atom above another structure of this formula, a measured one (COD 8103499) in space group P2_1/c."], "on_the_method": {"known_error": "In our tests on 35 oxides of early transition metals to which it gave over 4 eV, HSE06's gap was always wider than the measured one, mostly an edge of absorption, by 1.0 eV on average."}}, "run_times": {"this_property": ["HSE06 single point with band energies (14 atoms, 45 k-points, bands at 5 k-points): 18 s on 16 vCPUs (AMD EPYC).", "r²SCAN+SOC single point with band energies (14 atoms, 54 k-points, with a search for the band edges over many further k-points): 30 s on 16 vCPUs (AMD EPYC).", "Together these used 13 vCPU-minutes.", "Of these, the runs added for a study of the band edges with spin–orbit coupling (methods run: r²SCAN+SOC) used 8.0 vCPU-minutes.", "A calculation may also rest on runs that weren't added for it."]}}